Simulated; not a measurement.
{"formula": "SrRh3Sb2", "space_group": "C2/m", "property": "electric field gradients and quadrupole couplings", "method": {"name": "r²SCAN", "program": "dft", "known_error": "In our tests on 74 crystals, 83 quadrupole couplings of various elements lay typically 10% from the measured ones, and within 25% four times in five, though small ones can be far off."}, "notes": ["The gradients are for atoms at rest. Vzz is the tensor's principal value of largest size. A coupling is the size of eQVzz/h, for the isotope's tabulated quadrupole moment Q (Stone, IAEA, INDC(NDS)-0833, 2021). A site's number counts its element's sites in the structure's order.", "Spin–orbit coupling is left out, which can move the gradients at and beside Sb. In our tests it moved some heavy elements' by next to nothing, and Bi's in Bi₂Se₃ by over half."], "caution": "Some of these results are doubtful; see the notes after them.", "structure": {"cell": {"a": 17.252, "b": 4.23, "c": 10.403, "beta": 106.78}, "sites": [["Sr", "2a", 0, 0, 0], ["Sr", "4i", 0.1625, 0, 0.7059], ["Rh", "2d", 0, 0.5, 0.5], ["Rh", "4i", 0.045, 0, 0.3342], ["Rh", "4i", 0.214, 0, 0.3927], ["Rh", "4i", 0.3207, 0, 0.0353], ["Rh", "4i", 0.3773, 0, 0.7932], ["Sb", "4i", 0.1929, 0, 0.1261], ["Sb", "4i", 0.3596, 0, 0.5428], ["Sb", "4i", 0.4646, 0, 0.2235]], "relaxed_in": "r²SCAN", "starting_structure": "a calculated one from the Alexandria database"}, "values": {"sites": {"Sr1": {"Vzz_1e21_V_per_m2": -6.58, "asymmetry": 0.35, "isotope": "87Sr", "quadrupole_coupling_size_MHz": 48.5, "highest_NQR_line_MHz": 8.01}, "Sr2": {"Vzz_1e21_V_per_m2": -1.36, "asymmetry": 0.25, "isotope": "87Sr", "quadrupole_coupling_size_MHz": 10.0, "highest_NQR_line_MHz": 1.66}, "Rh1": {"Vzz_1e21_V_per_m2": 2.42, "asymmetry": 0.7}, "Rh2": {"Vzz_1e21_V_per_m2": -3.09, "asymmetry": 0.29}, "Rh3": {"Vzz_1e21_V_per_m2": 1.96, "asymmetry": 0.97}, "Rh4": {"Vzz_1e21_V_per_m2": -3.3, "asymmetry": 0.06}, "Rh5": {"Vzz_1e21_V_per_m2": -3.86, "asymmetry": 0.8}, "Sb1": {"Vzz_1e21_V_per_m2": 6.68, "asymmetry": 0.49, "Vzz_axis": "at 88° to its shortest bond (to Rh)", "isotope": "121Sb", "quadrupole_coupling_size_MHz": 87.8, "highest_NQR_line_MHz": 25.2}, "Sb2": {"Vzz_1e21_V_per_m2": 6.47, "asymmetry": 0.39, "Vzz_axis": "along b", "isotope": "121Sb", "quadrupole_coupling_size_MHz": 85.0, "highest_NQR_line_MHz": 24.8}, "Sb3": {"Vzz_1e21_V_per_m2": -4.99, "asymmetry": 0.47, "Vzz_axis": "along b", "isotope": "121Sb", "quadrupole_coupling_size_MHz": 65.5, "highest_NQR_line_MHz": 18.9}}}, "ground_state": {"method": "r²SCAN", "program": "dft", "energy_above_hull_meV_per_atom": 0, "magnetic_order": "none"}, "notes_on_the_results": {"notes": ["By Löwdin's projections, Sb1's p orbital along the axis of Vzz holds 1.10 electrons, and the two across it 1.14 each on average; Sb2's p orbital along the axis of Vzz holds 1.11 electrons, and the two across it 1.10 each on average; Sb3's p orbital along the axis of Vzz holds 1.13 electrons, and the two across it 1.11 each on average. These counts move charge from anions to cations, so they compare only between sites with like neighbours, and to about 0.03 electron. So small an imbalance says little about the gradient.", "At Sr1, Sr2, Rh1, Rh2, Rh3, Rh4 and Rh5, a coarser mesh of k-points may change the gradient by up to a quarter, or by 0.04 × 10²¹ V/m² where it is small.", "Where the asymmetry is near 1, Vzz's sign and axis say little."]}, "run_times": {"this_property": ["r²SCAN single point with electric field gradients, 2 runs (18 atoms): 35 s (288 k-points) and 74 s (540 k-points) on 16 vCPUs.", "r²SCAN single point (18 atoms, 288 k-points): 65 s on 16 vCPUs (AMD EPYC).", "Together these used 46 vCPU-minutes."]}}